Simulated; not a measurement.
{"series": "Guests making the same hops into vacancies of amorphous WSi₂, in which only the guest changes", "guest": "Al", "host": "amorphous WSi₂", "what": "One Al atom on a site of W, hopping into a vacancy of that site's element beside it. A real glass needn't diffuse by vacancies, which can close up, above all when it's warm.", "method": "Plane-wave PAW DFT in our DFT code, in neutral cells at the host's own lattice, with a Gaussian smearing of 0.1 eV and no vibrational terms. r²SCAN relaxed the atoms to about 0.025 eV/Å, and ran climbing-image elastic bands to 0.06, at the one k-point (¼, ¼, ¼) and without the program's default test that a top has only one unstable direction. Its energies are single points with a search for lower electronic states, on a shifted 2×2×2 mesh, with a smooth cutoff centred on 510 eV, and are extrapolated to no smearing. PBEsol and RPBE have the same structures, scaled to the host's volume in that functional, with no relaxation or search of their own, so a very low barrier can come out negative. They start from r²SCAN's state, or for a foreign guest from V to Ni afresh, with a moment on it.", "search": "The learned potential PET-MAD-S 1.6 tried 24 random vacancies, each with up to three of its nearest like atoms. 23 stayed open at both ends of a hop with a barrier, and each took its easiest such hop. r²SCAN ran 12 of them for the host's own atom, and these are among those that it confirmed. So they aren't a fair sample of all its sites, and probably favour that atom over a guest. A guest starts from that atom's band. The potential also relaxed three bowed paths for it, and r²SCAN ran the lowest that went another way, if that was about as low. Other neighbours' hops, and the vacancy's way back round the guest, weren't tried.", "definitions": "The substitution energy is that of exchanging a host atom for the guest, with both elements as reservoirs. It and the binding count from any lower state to which the host relaxed once its atom was put back (host_settled_by_eV). A vacancy's formation energy is against its own element too. The binding is positive where the guest makes the vacancy cheaper to form. The barrier is the path's top over its start. The activation over the host's own atom is the guest's barrier, less that atom's on the same hop and less the binding. An element's reference is its crystal, relaxed in each functional: face-centred cubic Al; body-centred cubic W. A rate is (kT/h) exp(−barrier/kT), with that prefactor assumed, for a guest that is already at the start. It ignores the hop back, and so is no rate of diffusion. Neighbours lie within 0.45 Å of the sum of the two covalent radii. Charges and volumes are Bader's, and are null where the program warned of unstable basins at or beside the guest, and for Be, whose charges proved erratic. Moments are Hirshfeld's, and in a host that is otherwise no magnet a small one on the cell alone may be an artefact. atoms_near lists those within 3.6 Å of the guest, by their x, y and z from it in Å. band is at the one k-point, and gives each image's distance of the guest from its start in Å, and its energy in eV. Of the other bands, an unfinished one was usually stopped as too high, so its top is no saddle, and one to no well ends under 0.05 eV below its top. band's_warnings are the program's own codes. estimated_change_at_a_relaxed_volume_eV comes from the pressures and the bulk modulus, and isn't included in any value.", "lab_check": "This sort of host hasn't been checked. In metallic glasses, changes between guests in the main method's mean activation over the host's own atom missed those in measured activation energies of diffusion by 105% of their size.", "known_errors": "Sites differ, and one guest's barriers in one host scatter by a median 60% of their mean. A missed path leaves a barrier too high. Twice as many bowed paths from another seed moved 48 barriers by a mean of 0.000 eV (0.0% of their mean size). Going from the one k-point to the mesh moved 1309 barriers of voids and vacancies by a mean of 0.05 eV (5% of their mean size), and a 3×3×3 mesh then moved 16 voids' barriers by a mean of 0.02 eV (1% of their mean size). VASP's r²SCAN, on the same structures, differed from 23 barriers by a mean of 0.005 eV (0.5% of their mean size). The test of a top's order left 13 voids' barriers unchanged, 12 of them in metallic glasses. Three more, in trial cells of nitrides, gave no comparison, as the repeat found a lower start. No larger cell was tried.", "the_host": {"cells": "3 periodic cells with no surface, chosen from four or five for a low energy and no strong Bragg peak, though so small a cell can be partly ordered or demixed. Learned potentials quenched them from the melt (NEP89, under 1 GPa, at about 2 and 10 K/ps). The learned PET-MAD-S 1.6 annealed each briefly and kept whichever of 580 or more local disturbances, swaps of unlike atoms among them, lowered it, and r²SCAN relaxed it to about zero stress. Such a glass can still settle further, and a deposited film can be more porous, less pure or crystalline.", "atoms_in_a_cell": {"Si": 72, "W": 36}, "in_r²SCAN_without_spin": {"density_g_cm3": 9.02, "one_cell's_rough_bulk_modulus_GPa": 180, "states_at_the_Fermi_level_per_eV_and_atom": 0.32, "mean_Bader_charges_e": {"Si": -0.1, "W": 0.2}}}, "over_the_hops": {"on_W_sites": {"substitution_energy_eV": {"count": 4, "mean": {"r²SCAN": 1.08, "PBEsol": 1.0, "RPBE": 0.92}, "r²SCAN's_range": [0.18, 1.93], "r²SCAN's_standard_error": 0.45, "methods'_agreement_beyond_0.05_eV": {"on_each_member's_sign": {"agree": 4, "disagree": 0}, "on_each_pair's_order": {"agree": 6, "disagree": 0}}}, "binding_to_the_vacancy_eV": {"count": 3, "mean": {"r²SCAN": 0.12, "PBEsol": 0.01, "RPBE": 0.05}, "r²SCAN's_range": [-0.11, 0.49], "r²SCAN's_standard_error": 0.19, "methods'_agreement_beyond_0.05_eV": {"on_each_member's_sign": {"agree": 2, "disagree": 0, "too_close_to_tell": 1}, "on_each_pair's_order": {"agree": 2, "disagree": 0, "too_close_to_tell": 1}}}, "barrier_eV": {"count": 4, "mean": {"r²SCAN": 0.79, "PBEsol": 0.67, "RPBE": 0.68}, "r²SCAN's_range": [0.49, 1.01], "r²SCAN's_standard_error": 0.11, "methods'_agreement_beyond_0.05_eV": {"on_each_member's_sign": {"agree": 4, "disagree": 0}, "on_each_pair's_order": {"agree": 5, "disagree": 0, "too_close_to_tell": 1}}}, "activation_over_the_host's_own_atom_eV": {"count": 3, "mean": {"r²SCAN": -1.33, "PBEsol": -1.38, "RPBE": -1.32}, "r²SCAN's_range": [-2.25, -0.54], "r²SCAN's_standard_error": 0.5, "methods'_agreement_beyond_0.05_eV": {"on_each_member's_sign": {"agree": 3, "disagree": 0}, "on_each_pair's_order": {"agree": 3, "disagree": 0}}}}}, "hops": [{"hop": 1, "cell": 1, "between_sites_of": "W", "no_binding": "Beside the vacancy the guest led to an arrangement that is lower for the host's own atom too, and that gain would count as binding.", "barrier_eV": {"r²SCAN": 0.49, "PBEsol": 0.27, "RPBE": 0.44}, "end_over_start_eV": {"r²SCAN": -0.14, "PBEsol": -0.24, "RPBE": -0.07}, "substitution_energy_eV": {"r²SCAN": 1.93, "PBEsol": 1.76, "RPBE": 1.65}, "barrier_of_the_host's_own_atom_eV": {"r²SCAN": 3.1, "PBEsol": 2.87, "RPBE": 2.85}, "vacancy's_formation_energy_with_no_guest_eV": {"PBEsol": 0.67, "RPBE": 0.39}, "barrier_in_VASP_on_the_same_structures_eV": {"r²SCAN": 0.52}, "log10_of_the_hop's_rate_per_s": {"100 °C": {"r²SCAN": 6.2, "PBEsol": 9.3, "RPBE": 6.9, "spread": 3.1}, "400 °C": {"r²SCAN": 9.5, "PBEsol": 11.2, "RPBE": 9.8, "spread": 1.7}}, "in_r²SCAN": {"with_no_vacancy": {"distance_from_the_site_Å": 0.1, "neighbours": {"Si": {"count": 8, "shortest_Å": 2.53, "mean_Å": 2.62}, "W": {"count": 1, "shortest_Å": 2.78, "mean_Å": 2.78}}, "charge_e": 1.94, "volume_Å³": 5.9, "moment_μB": 0.0}, "at_the_start": {"neighbours": {"Si": {"count": 8, "shortest_Å": 2.5, "mean_Å": 2.62}}, "charge_e": 1.89, "volume_Å³": 6.7, "moment_μB": 0.0, "atoms_near": "Si 2.07 0.76 1.17; Si -1.42 1.44 1.49; Si 0.67 2.01 -1.44; Si 0.97 -2.25 0.95; Si -0.51 0.21 -2.59; Si -1.57 -1.31 1.75; Si -0.68 -2.35 -1.16; Si -2.49 0.42 -1.02; Si 2.53 0.51 -1.70"}, "at_the_top": {"neighbours": {"Si": {"count": 6, "shortest_Å": 2.5, "mean_Å": 2.61}, "W": {"count": 2, "shortest_Å": 2.85, "mean_Å": 3.04}}, "charge_e": 1.72, "volume_Å³": 8.2, "moment_μB": 0.0, "atoms_near": "Si -2.22 -0.39 -1.09; Si 1.99 -0.56 1.50; Si 0.63 -2.45 0.60; Si -0.68 0.42 2.51; Si 1.09 1.87 -1.54; Si 0.68 2.25 1.31; W -0.46 -2.26 -1.67; W 2.84 1.53 0.32; Si 2.77 0.06 -1.80; Si -0.64 -0.43 -3.31; Si -2.95 1.12 1.53; Si -1.96 1.59 -2.52; Si -0.80 3.29 -1.20"}, "moving_most_across_the_top": "Si, 2.6 Å from the guest", "at_the_end": {"neighbours": {"Si": {"count": 6, "shortest_Å": 2.41, "mean_Å": 2.63}, "W": {"count": 2, "shortest_Å": 2.64, "mean_Å": 2.89}}, "charge_e": 1.84, "volume_Å³": 7.1, "moment_μB": 0.0}, "jump_Å": 2.49, "neighbours_left_behind": 6, "other_atoms_that_moved_over_1_Å": ["Si 1.5", "Si 1.4", "Si 1.1", "Si 1.1", "W 1.1"], "band": [[0.0, 0.0], [0.0, 0.12], [0.2, 0.38], [0.3, 0.5], [0.3, 0.33], [0.4, 0.24], [1.5, 0.42], [2.0, 0.58], [2.1, 0.24], [2.4, 0.05], [2.5, -0.04]], "band's_warnings": ["neb_end_point"], "moved_with_spin": false, "rise_in_the_cell's_pressure_from_start_to_top_GPa": -1.04, "estimated_change_at_a_relaxed_volume_eV": {"barrier": 0.0}}}, {"hop": 2, "cell": 1, "between_sites_of": "W", "barrier_eV": {"r²SCAN": 1.01, "PBEsol": 1.05, "RPBE": 0.91}, "end_over_start_eV": {"r²SCAN": -0.17, "PBEsol": -0.09, "RPBE": -0.09}, "substitution_energy_eV": {"r²SCAN": 0.45, "PBEsol": 0.39, "RPBE": 0.36}, "binding_to_the_vacancy_eV": {"r²SCAN": -0.11, "PBEsol": -0.15, "RPBE": -0.16}, "activation_over_the_host's_own_atom_eV": {"r²SCAN": -1.2, "PBEsol": -1.23, "RPBE": -1.16}, "barrier_of_the_host's_own_atom_eV": {"r²SCAN": 2.32, "PBEsol": 2.43, "RPBE": 2.23}, "vacancy's_formation_energy_with_no_guest_eV": {"r²SCAN": 2.34, "PBEsol": 2.19, "RPBE": 1.98}, "log10_of_the_hop's_rate_per_s": {"100 °C": {"r²SCAN": -0.8, "PBEsol": -1.3, "RPBE": 0.6, "spread": 1.9}, "400 °C": {"r²SCAN": 5.6, "PBEsol": 5.3, "RPBE": 6.3, "spread": 1.0}}, "in_r²SCAN": {"with_no_vacancy": {"distance_from_the_site_Å": 0.2, "neighbours": {"Si": {"count": 6, "shortest_Å": 2.54, "mean_Å": 2.62}, "W": {"count": 5, "shortest_Å": 2.64, "mean_Å": 2.81}}, "charge_e": null, "moment_μB": 0.0}, "at_the_start": {"neighbours": {"Si": {"count": 5, "shortest_Å": 2.53, "mean_Å": 2.57}, "W": {"count": 4, "shortest_Å": 2.62, "mean_Å": 2.73}}, "charge_e": null, "moment_μB": 0.0, "atoms_near": "Si -0.42 1.83 -1.70; Si 1.24 -1.48 -1.66; Si -0.17 -1.97 1.62; Si -1.23 -0.89 -2.11; Si -0.87 2.26 0.97; W 1.23 0.92 2.12; W 2.14 -1.44 0.68; W -2.54 0.88 -0.66; Si -2.35 -1.42 0.36; W -1.76 0.14 2.28; Si 1.61 2.43 -0.03; Si 2.02 1.05 -2.00"}, "at_the_top": {"neighbours": {"Si": {"count": 4, "shortest_Å": 2.34, "mean_Å": 2.49}, "W": {"count": 1, "shortest_Å": 2.56, "mean_Å": 2.56}}, "charge_e": 1.87, "volume_Å³": 8.0, "moment_μB": 0.0}, "moving_most_across_the_top": "the guest", "at_the_end": {"neighbours": {"Si": {"count": 6, "shortest_Å": 2.49, "mean_Å": 2.66}, "W": {"count": 1, "shortest_Å": 2.85, "mean_Å": 2.85}}, "charge_e": 1.82, "volume_Å³": 6.9, "moment_μB": 0.0}, "jump_Å": 2.91, "neighbours_left_behind": 5, "other_atoms_that_moved_over_1_Å": [], "band": [[0.0, 0.0], [0.0, 0.04], [0.1, 0.07], [0.3, 0.18], [0.8, 0.71], [1.3, 1.04], [2.0, 0.63], [2.5, 0.12], [2.8, -0.02], [2.9, -0.05], [2.9, -0.11]], "moved_with_spin": false, "rise_in_the_cell's_pressure_from_start_to_top_GPa": 0.67, "estimated_change_at_a_relaxed_volume_eV": {"barrier": 0.01}}}, {"hop": 3, "cell": 2, "between_sites_of": "W", "barrier_eV": {"r²SCAN": 0.87, "PBEsol": 0.68, "RPBE": 0.68}, "end_over_start_eV": {"r²SCAN": 0.47, "PBEsol": 0.41, "RPBE": 0.43}, "substitution_energy_eV": {"r²SCAN": 0.18, "PBEsol": 0.25, "RPBE": 0.2}, "binding_to_the_vacancy_eV": {"r²SCAN": -0.01, "PBEsol": -0.15, "RPBE": -0.08}, "activation_over_the_host's_own_atom_eV": {"r²SCAN": -0.54, "PBEsol": -0.76, "RPBE": -0.71}, "barrier_of_the_host's_own_atom_eV": {"r²SCAN": 1.42, "PBEsol": 1.6, "RPBE": 1.46}, "vacancy's_formation_energy_with_no_guest_eV": {"PBEsol": 1.51, "RPBE": 1.26}, "log10_of_the_hop's_rate_per_s": {"100 °C": {"r²SCAN": 1.1, "PBEsol": 3.7, "RPBE": 3.7, "spread": 2.6}, "400 °C": {"r²SCAN": 6.6, "PBEsol": 8.0, "RPBE": 8.1, "spread": 1.5}}, "in_r²SCAN": {"with_no_vacancy": {"distance_from_the_site_Å": 0.3, "neighbours": {"Si": {"count": 5, "shortest_Å": 2.48, "mean_Å": 2.57}, "W": {"count": 4, "shortest_Å": 2.64, "mean_Å": 2.89}}, "charge_e": 2.01, "volume_Å³": 5.9, "moment_μB": 0.0}, "at_the_start": {"neighbours": {"Si": {"count": 5, "shortest_Å": 2.48, "mean_Å": 2.58}, "W": {"count": 2, "shortest_Å": 2.68, "mean_Å": 2.82}}, "charge_e": 1.83, "volume_Å³": 7.7, "moment_μB": 0.0, "atoms_near": "Si 0.28 -0.43 -2.43; Si -0.40 -0.02 2.47; Si -0.96 2.43 0.20; Si -0.78 -2.48 0.33; Si -2.51 0.34 -0.86; W 1.12 1.93 1.48; Si 2.80 0.30 0.72; W -2.53 -0.81 1.30; Si 0.92 -2.77 2.07"}, "at_the_top": {"neighbours": {"Si": {"count": 3, "shortest_Å": 2.47, "mean_Å": 2.5}}, "charge_e": 1.56, "volume_Å³": 10.2, "moment_μB": 0.0, "atoms_near": "Si -1.75 -1.04 1.39; Si 2.14 -0.95 -0.85; Si -0.21 1.58 -1.97; Si 1.83 1.58 1.61; Si 1.39 -2.38 1.00; Si -0.79 -0.74 -2.85; Si -1.53 -2.63 -0.50; Si 2.23 1.58 -1.43; Si -1.37 1.13 2.90; Si -0.02 -1.59 3.02; Si 0.34 -2.92 -2.02; W -2.66 0.85 -2.24; Si 2.77 -0.64 2.18"}, "moving_most_across_the_top": "the guest", "at_the_end": {"neighbours": {"Si": {"count": 5, "shortest_Å": 2.47, "mean_Å": 2.6}, "W": {"count": 3, "shortest_Å": 2.87, "mean_Å": 2.89}}, "charge_e": 1.73, "volume_Å³": 8.5, "moment_μB": 0.0}, "jump_Å": 2.56, "neighbours_left_behind": 5, "other_atoms_that_moved_over_1_Å": ["Si 1.1"], "band": [[0.0, 0.0], [0.6, 0.29], [1.4, 0.63], [1.8, 0.53], [1.9, 0.56], [1.8, 0.72], [1.8, 0.9], [2.2, 0.64], [2.5, 0.52], [2.6], [2.6, 0.49]], "other_bands'_tops_eV": ["0.90"], "moved_with_spin": false, "rise_in_the_cell's_pressure_from_start_to_top_GPa": -0.12, "estimated_change_at_a_relaxed_volume_eV": {"barrier": 0.0}}, "notes_on_the_results": {"doubts": ["At the end, a host atom lies over 1 Å from its place in the hop of the host's own atom."]}}, {"hop": 4, "cell": 3, "between_sites_of": "W", "barrier_eV": {"r²SCAN": 0.8, "PBEsol": 0.67, "RPBE": 0.68}, "end_over_start_eV": {"r²SCAN": 0.12, "PBEsol": 0.11, "RPBE": 0.17}, "substitution_energy_eV": {"r²SCAN": 1.76, "PBEsol": 1.61, "RPBE": 1.48}, "binding_to_the_vacancy_eV": {"r²SCAN": 0.49, "PBEsol": 0.33, "RPBE": 0.38}, "activation_over_the_host's_own_atom_eV": {"r²SCAN": -2.25, "PBEsol": -2.14, "RPBE": -2.1}, "barrier_of_the_host's_own_atom_eV": {"r²SCAN": 2.56, "PBEsol": 2.48, "RPBE": 2.4}, "vacancy's_formation_energy_with_no_guest_eV": {"r²SCAN": 1.39, "PBEsol": 1.53, "RPBE": 1.28}, "log10_of_the_hop's_rate_per_s": {"100 °C": {"r²SCAN": 2.1, "PBEsol": 3.9, "RPBE": 3.7, "spread": 1.8}, "400 °C": {"r²SCAN": 7.1, "PBEsol": 8.2, "RPBE": 8.1, "spread": 1.1}}, "in_r²SCAN": {"with_no_vacancy": {"distance_from_the_site_Å": 0.8, "neighbours": {"Si": {"count": 5, "shortest_Å": 2.55, "mean_Å": 2.62}, "W": {"count": 2, "shortest_Å": 2.64, "mean_Å": 2.71}}, "charge_e": 1.89, "volume_Å³": 6.5, "moment_μB": 0.0}, "at_the_start": {"neighbours": {"Si": {"count": 6, "shortest_Å": 2.43, "mean_Å": 2.57}, "W": {"count": 2, "shortest_Å": 2.88, "mean_Å": 2.95}}, "charge_e": 1.96, "volume_Å³": 6.2, "moment_μB": 0.0, "atoms_near": "Si -2.35 0.07 -0.61; Si 0.37 0.10 2.43; Si 1.69 -1.66 1.02; Si 0.92 -0.95 -2.23; Si 1.67 1.26 -1.60; Si -1.28 2.29 -0.73; Si -0.23 -2.80 -0.28; W 2.71 0.67 0.68; W -1.49 -1.61 -2.09; Si -2.70 -0.34 1.66; W 0.95 3.15 0.08; Si -1.49 0.80 -3.04; Si 0.88 2.33 2.48"}, "at_the_top": {"neighbours": {"Si": {"count": 5, "shortest_Å": 2.36, "mean_Å": 2.49}, "W": {"count": 1, "shortest_Å": 2.77, "mean_Å": 2.77}}, "charge_e": 1.93, "volume_Å³": 6.9, "moment_μB": 0.0, "atoms_near": "Si 1.29 -1.45 1.34; Si -0.50 1.18 -2.09; Si 1.93 0.92 1.36; Si -1.36 -1.16 -1.81; Si -1.98 -1.62 0.38; W 1.75 1.91 -0.97; Si -2.55 0.37 1.57; Si -0.49 3.08 -0.42; Si 2.08 -0.17 -2.41; Si -0.65 -1.31 2.93; Si -0.64 1.22 2.97; Si -2.81 2.24 0.04"}, "moving_most_across_the_top": "the guest", "at_the_end": {"neighbours": {"Si": {"count": 6, "shortest_Å": 2.47, "mean_Å": 2.56}, "W": {"count": 2, "shortest_Å": 2.76, "mean_Å": 2.83}}, "charge_e": 1.96, "volume_Å³": 6.1, "moment_μB": 0.0}, "jump_Å": 3.06, "neighbours_left_behind": 6, "other_atoms_that_moved_over_1_Å": ["Si 1.2"], "band": [[0.0, 0.0], [0.3, 0.01], [0.6, 0.02], [0.6, 0.17], [0.7, 0.25], [1.0, 0.32], [1.5, 0.56], [1.9, 0.71], [2.7, 0.43], [3.0, 0.24], [3.1, 0.13]], "moved_with_spin": false, "rise_in_the_cell's_pressure_from_start_to_top_GPa": 0.28, "estimated_change_at_a_relaxed_volume_eV": {"barrier": 0.0}}}], "run_times": ["r²SCAN relaxations and elastic bands in our DFT code, for a hop into a vacancy, 8 runs (107 atoms): 31 to 76 s each on one H200.", "searches for lower electronic states, and single points in r²SCAN, PBEsol and RPBE, in our DFT code, 14 runs (107 to 108 atoms): 21 to 88 s each on one H200.", "a search for paths on the learned potential PET-MAD-S 1.6, 4 runs (107 atoms): 1,123 to 1,155 s each on 4 vCPUs (AMD EPYC).", "r²SCAN relaxations in our DFT code, of a guest on the host's site, 4 runs (108 atoms): 109 to 215 s each on 8 vCPUs (AMD EPYC, Intel Xeon).", "r²SCAN relaxation of an element's crystal in our DFT code, 2 runs (1 atoms): 6 to 9 s each on 8 vCPUs (AMD EPYC).", "PBEsol relaxation of an element's crystal in our DFT code, 2 runs (1 atoms): 5 to 7 s each on 8 vCPUs (AMD EPYC).", "RPBE relaxation of an element's crystal in our DFT code, 2 runs (1 atoms): 6 to 8 s each on 8 vCPUs (AMD EPYC).", "searches for lower electronic states, and single points in r²SCAN, PBEsol and RPBE, in our DFT code (108 atoms): 27 s on one H100."]}